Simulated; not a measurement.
{"series": "A metal's adatom takes a ligand from the terrace and desorbs (the metal and its face: Ta on Ta(110); the element that it takes: Cl; the atoms of that element that it already has: 4; its other ligands, which are O atoms: 0)", "what_changes": "the atoms of that element on the cell's terrace", "about": "These values are gathered from the members' own records, and the series may have further members that aren't given here. A pair of members is compared in the methods that have both. The methods disagree on it if two put it in opposite orders, each by more than any stated margin, and it's otherwise too close to tell if one is within that margin. Signs are counted likewise. A percentage is null where the mean size is within the margin. Agreement between methods doesn't show that they're right.", "quantities": [{"quantity": "the reaction energy of the ligand's uptake, to the lowest adsorbed product found, in eV", "methods_and_checks": ["Plane-wave PAW DFT on slabs in the DFT code, with no zero-point terms. A learned potential proposed the structures, r²SCAN+rVV10 converged them, and any other method is a single point on those. This sort of step hasn't been checked against measurements. In a related check of 14 measured bonds of H, O, Cl and I atoms to metals, r²SCAN+rVV10 overbound by a mean 12% (28% in the four with a halogen), where RPBE erred by 5%. RPBE has no dispersion term, so can put a state that dispersion binds, as it does a large adsorbed molecule, far too high. The methods' agreement is therefore also counted without it."], "members": [{"member": "1", "note": "Its own record lists a doubt.", "r²SCAN+rVV10": 0.65, "rev-vdW-DF2": 0.59, "RPBE": 0.4}, {"member": "4", "note": "Its own record lists a doubt.", "r²SCAN+rVV10": 0.94, "rev-vdW-DF2": 1.0, "RPBE": 0.99}, {"member": "6", "note": "Its own record lists a doubt.", "r²SCAN+rVV10": 0.82, "rev-vdW-DF2": 0.89, "RPBE": 0.9}], "agreement": {"margin": 0.03, "all methods but RPBE": {"on_each_member's_sign": {"agree": 3, "disagree": 0}, "on_each_pair's_order": {"agree": 3, "disagree": 0}}, "all methods": {"on_each_member's_sign": {"agree": 3, "disagree": 0}, "on_each_pair's_order": {"agree": 3, "disagree": 0}}, "rev-vdW-DF2 against r²SCAN+rVV10": {"on_each_member's_sign": {"agree": 3, "disagree": 0}, "on_each_pair's_order": {"agree": 3, "disagree": 0}, "mean_difference": 0.0233, "mean_absolute_difference_as_percent_of_the_mean_size": 7.9, "mean_absolute_difference_in_changes_between_members_as_percent_of_their_mean_size": 44.8}, "RPBE against r²SCAN+rVV10": {"on_each_member's_sign": {"agree": 3, "disagree": 0}, "on_each_pair's_order": {"agree": 3, "disagree": 0}, "mean_difference": -0.04, "mean_absolute_difference_as_percent_of_the_mean_size": 15.8, "mean_absolute_difference_in_changes_between_members_as_percent_of_their_mean_size": 113.8}}}, {"quantity": "the desorption energy of the lowest adsorbed product found, in eV", "methods_and_checks": ["Plane-wave PAW DFT on slabs in the DFT code, with no zero-point terms. A learned potential proposed the structures, r²SCAN+rVV10 converged them, and any other method is a single point on those. This sort of step hasn't been checked against measurements. In a related check of 14 measured bonds of H, O, Cl and I atoms to metals, r²SCAN+rVV10 overbound by a mean 12% (28% in the four with a halogen), where RPBE erred by 5%. RPBE has no dispersion term, so can put a state that dispersion binds, as it does a large adsorbed molecule, far too high. The methods' agreement is therefore also counted without it."], "members": [{"member": "1", "note": "Its own record lists a doubt.", "r²SCAN+rVV10": 5.72, "rev-vdW-DF2": 4.74, "RPBE": 2.51}, {"member": "4", "note": "Its own record lists a doubt.", "r²SCAN+rVV10": 4.99, "rev-vdW-DF2": 4.16, "RPBE": 1.84}, {"member": "6", "note": "Its own record lists a doubt.", "r²SCAN+rVV10": 4.51, "rev-vdW-DF2": 3.73, "RPBE": 1.36}], "agreement": {"margin": 0.03, "all methods but RPBE": {"on_each_member's_sign": {"agree": 3, "disagree": 0}, "on_each_pair's_order": {"agree": 3, "disagree": 0}}, "all methods": {"on_each_member's_sign": {"agree": 3, "disagree": 0}, "on_each_pair's_order": {"agree": 3, "disagree": 0}}, "rev-vdW-DF2 against r²SCAN+rVV10": {"on_each_member's_sign": {"agree": 3, "disagree": 0}, "on_each_pair's_order": {"agree": 3, "disagree": 0}, "mean_difference": -0.863, "mean_absolute_difference_as_percent_of_the_mean_size": 17.0, "mean_absolute_difference_in_changes_between_members_as_percent_of_their_mean_size": 16.5}, "RPBE against r²SCAN+rVV10": {"on_each_member's_sign": {"agree": 3, "disagree": 0}, "on_each_pair's_order": {"agree": 3, "disagree": 0}, "mean_difference": -3.17, "mean_absolute_difference_as_percent_of_the_mean_size": 62.5, "mean_absolute_difference_in_changes_between_members_as_percent_of_their_mean_size": 5.0}}}, {"quantity": "the reaction energy, to the product in the gas, in eV", "methods_and_checks": ["Plane-wave PAW DFT on slabs in the DFT code, with no zero-point terms. A learned potential proposed the structures, r²SCAN+rVV10 converged them, and any other method is a single point on those. This sort of step hasn't been checked against measurements. In a related check of 14 measured bonds of H, O, Cl and I atoms to metals, r²SCAN+rVV10 overbound by a mean 12% (28% in the four with a halogen), where RPBE erred by 5%. RPBE has no dispersion term, so can put a state that dispersion binds, as it does a large adsorbed molecule, far too high. The methods' agreement is therefore also counted without it."], "members": [{"member": "1", "note": "Its own record lists a doubt.", "r²SCAN+rVV10": 6.36, "rev-vdW-DF2": 5.32, "RPBE": 2.91}, {"member": "4", "note": "Its own record lists a doubt.", "r²SCAN+rVV10": 5.93, "rev-vdW-DF2": 5.16, "RPBE": 2.83}, {"member": "6", "note": "Its own record lists a doubt.", "r²SCAN+rVV10": 5.33, "rev-vdW-DF2": 4.62, "RPBE": 2.26}], "agreement": {"margin": 0.03, "all methods but RPBE": {"on_each_member's_sign": {"agree": 3, "disagree": 0}, "on_each_pair's_order": {"agree": 3, "disagree": 0}}, "all methods": {"on_each_member's_sign": {"agree": 3, "disagree": 0}, "on_each_pair's_order": {"agree": 3, "disagree": 0}}, "rev-vdW-DF2 against r²SCAN+rVV10": {"on_each_member's_sign": {"agree": 3, "disagree": 0}, "on_each_pair's_order": {"agree": 3, "disagree": 0}, "mean_difference": -0.84, "mean_absolute_difference_as_percent_of_the_mean_size": 14.3, "mean_absolute_difference_in_changes_between_members_as_percent_of_their_mean_size": 32.0}, "RPBE against r²SCAN+rVV10": {"on_each_member's_sign": {"agree": 3, "disagree": 0}, "on_each_pair's_order": {"agree": 3, "disagree": 0}, "mean_difference": -3.21, "mean_absolute_difference_as_percent_of_the_mean_size": 54.6, "mean_absolute_difference_in_changes_between_members_as_percent_of_their_mean_size": 36.9}}}]}